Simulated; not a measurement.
{"formula": "Li6AtBr5", "space_group": "C2/m", "property": "effective masses", "method": {"name": "r²SCAN without spin–orbit coupling or phonons, as the bare bands' conductivity masses, averaged over each edge's carriers at 300 K", "program": "The DFT code and BoltzTraP2 26.3.1", "known_error": "Without spin–orbit coupling, masses in compounds of Tl, Pb, Bi, Po or At can be far off, and in our tests on two lead chalcogenides were about four times the measured ones or more."}, "notes": ["A carrier's mass is the harmonic mean over directions.", "The distance to the next band is the least at one k-point, among the states within 0.1 eV of the edge.", "Spin–orbit coupling on its heavy atoms can change the masses markedly.", "Coordinates of k are in the reciprocal axes of the conventional cell.", "The remaining notes are on the crystal's structure and ground state.", "Nearly all the compounds of At from which the hull is built are copies of like elements' compounds, so a missing competing phase is likelier than usual.", "Spin–orbit coupling, left out unless a result names it, is strong in At. In our r²SCAN tests it raised four astatides' formation energies by 0.2 eV per At atom, lowered KAtF₄'s by as much, and narrowed the astatides' gaps by up to 0.9 eV.", "The gap in r²SCAN is typically 20 to 30% too narrow, by our tests.", "With spin–orbit coupling a gap in r²SCAN is usually too narrow, so it needn't be nearer the real one than the gap without."], "values": {"electron_mass_mₑ": 0.35, "electron_masses_by_direction_mₑ": {"at 3° from the normal to the ab plane": 0.34, "across that direction": 0.35}, "electron_density_of_states_mass_mₑ": 0.34, "effective_density_of_conduction_states_at_300_K_per_cm3": 5e+18, "conduction_bottom_at": "Γ", "distance_to_the_next_conduction_band_eV": 0.61, "hole_mass_mₑ": 1.0, "hole_masses_by_direction_mₑ": {"at 2° from [101]": 0.43, "along [10−1]": 2.4, "along b": 5.1}, "hole_density_of_states_mass_mₑ": 1.6, "effective_density_of_valence_states_at_300_K_per_cm3": 4.9e+19, "valence_top_at": "zone-boundary point k = (0, 1, 0)", "distance_to_the_next_valence_band_eV": 0.15}, "structure": {"cell": {"a": 6.895, "b": 11.964, "c": 6.874, "beta": 109.33}, "sites": [["Li", "4i", 0.2732, 0, 0.7443], ["Li", "8j", 0.2368, 0.3219, 0.743], ["At", "2a", 0, 0, 0], ["Br", "2d", 0, 0.5, 0.5], ["Br", "4g", 0, 0.334, 0], ["Br", "4h", 0, 0.1698, 0.5]], "relaxed_in": "r²SCAN", "starting_structure": "a guess, made by putting other elements into another crystal's structure, with its cell estimated from like compounds, by learned potentials and a fit to DFT's volumes"}, "ground_state": {"method": "r²SCAN", "program": "dft", "energy_above_hull_meV_per_atom": 29, "magnetic_order": "none"}, "run_times": {"this_property": ["r²SCAN single point with band energies, 5 runs (12 atoms, 36 k-points): from 6 s (bands at 68 k-points) to 18 s (bands at 273 k-points) on 16 vCPUs, summing to 58 s.", "BoltzTraP2, band interpolation and Boltzmann transport (12 atoms, 4 bands, 571 irreducible k-points): 6 s on 4 vCPUs (Intel Xeon).", "Together these used 16 vCPU-minutes."]}}